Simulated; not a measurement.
{"formula": "KCu2HfBr8", "space_group": "P-1", "property": "orbital make-up of the electronic states", "method": {"name": "r²SCAN+U+rVV10 (U = 3 eV on Cu), with Löwdin's projections of the states", "program": "our DFT code", "known_error": "In our tests on eleven compounds of Cr to Ni, VASP's U, which acts on other orbitals than our DFT code's, gave the d states 1 to 9 points more of the valence edge, in one made the lowest empty state another band's, and moved the d states' centre up by up to 0.4 eV and the anion's p down by up to 0.6 in the five where those were compared, while another choice of orbitals often changes a share by 10 to 60% of itself."}, "notes": ["Our DFT code projects the states on free atoms' orbitals, made orthogonal by Löwdin's method, and our own script averages over energy, so counts and shares are approximate.", "A shell's centre is the mean energy of the middle 80% of its filled states, over all its element's atoms, and its marks are the means around their 10% and 90% points. Its count includes its share of the bonds, so a formally empty shell has one too.", "Energies are from the valence-band top, and states are counted down to −12 eV, or −17 for K 3p, Hf 5d and Br 4p. A shell may have gaps between its marks, so its centre is a mean and needn't be a level. Weight in a distant band can pull a mark far out, and the centre too.", "The U lowers the filled states of the shell that it acts on and raises the empty ones, so these figures depend on its size.", "The shares of the highest filled and the lowest empty state are means over any states that are degenerate with them. Those within 0.3 eV can differ, since a flatter band nearby can outweigh that state.", "The rest of the states lies in shells that aren't named, such as most elements' outer s, or in no orbital, as between the atoms. Most metals' empty p shells aren't projected on, so their neighbours' counts and shares take in part of that weight.", "These states are calculated without spin–orbit coupling, which would split Br 4p and Hf 5d.", "The remaining notes are on the crystal's structure and ground state.", "r²SCAN+U+rVV10 can choose the wrong magnetic order, or give one to a crystal that really has none."], "caution": "The crystal's structure or ground state is in some doubt; see the notes after the results.", "structure": {"cell": {"a": 6.465, "b": 6.82, "c": 8.835, "alpha": 69.79, "beta": 80.19, "gamma": 81.05}, "sites": [["K", "1a", 0, 0, 0], ["Cu", "2i", 0.5244, 0.4776, 0.1817], ["Hf", "1g", 0, 0.5, 0.5], ["Br", "2i", 0.0902, 0.5058, 0.7806], ["Br", "2i", 0.1442, 0.8554, 0.3545], ["Br", "2i", 0.3725, 0.2964, 0.4524], ["Br", "2i", 0.489, 0.7782, 0.9501]], "relaxed_in": "r²SCAN+U+rVV10 (U = 3 eV on Cu)", "starting_structure": "a calculated one from the Alexandria database"}, "values": {"filled_shells": {"K 3p": {"electrons_per_atom": 6.0, "centre_eV": -12.69, "lower_mark_eV": -12.7, "upper_mark_eV": -12.6}, "Cu 3d": {"electrons_per_atom": 9.7, "centre_eV": -2.56, "lower_mark_eV": -3.9, "upper_mark_eV": -0.9}, "Hf 5d": {"electrons_per_atom": 2.5, "centre_eV": null, "lower_mark_eV": null, "upper_mark_eV": -1.6}, "Br 4p": {"electrons_per_atom": 5.4, "centre_eV": -2.27, "lower_mark_eV": -4.1, "upper_mark_eV": -0.8}}, "shares_within_0.3_eV_of_the_valence_band_top_percent": {"Br 4p": 49, "Cu 3d": 48, "Hf 5d": 1, "the rest": 3}, "shares_within_0.3_eV_of_the_conduction_band_bottom_percent": {"Cu 3d": 48, "Br 4p": 48, "Hf 5d": 1, "the rest": 3}, "shares_of_the_highest_filled_state_percent": {"Br 4p": 54, "Cu 3d": 43, "the rest": 2}, "shares_of_the_lowest_empty_state_percent": {"Cu 3d": 50, "Br 4p": 44, "Hf 5d": 3, "the rest": 3}}, "ground_state": {"method": "r²SCAN+U+rVV10", "program": "our DFT code", "energy_above_hull_meV_per_atom": 50, "magnetic_order": "antiferromagnetic"}, "notes_on_the_results": {"notes": ["Part of Hf 5d lies far down, among the s bands, which pull its lower mark down to −12.3 eV, and can pull its centre too, which comes out at −3.68 eV, so neither is given as a value.", "The highest energy at which K 3p holds most of the states is −12.63 eV, and the next band begins 0.05 eV above that.", "The remaining notes are on the crystal's structure and ground state.", "The electrons with a U may settle in several states, and this is the lowest that a search found in this cell.", "Where a spin is spread over several atoms, as here, the gap in r²SCAN+U+rVV10 was mostly from a tenth to nearly all of HSE06's in our tests."]}, "run_times": {"this_property": ["Our DFT code, r²SCAN+U+rVV10 single point with density of states (24 atoms, 60 k-points, 315-point k-mesh for the density of states, spin-polarised): 8.1 min on 16 vCPUs (Intel Xeon)."]}}